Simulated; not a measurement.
{"formula": "SbOF", "space_group": "Pnma", "property": "point defect", "of": {"defect": "C on O's site"}, "method": {"name": "r²SCAN+rVV10 supercell at one k-point, searched from several starting structures in PBEsol, corrected for its size, and set against HSE06's band edges", "program": "VASP 6.6.1, with our DFT code for the band edges and the permittivity, and pydefect 0.10.1 for the correction", "known_error": "Twenty-four acceptors' levels were 0.26 eV from measured ones on average, and mostly too deep; formation energies were 0.5 eV off for Schottky and Frenkel pairs, nearly all in halides, and a like calculation of neutral oxygen vacancies was 0.8 eV off."}, "notes": ["Charges from +4 to −2 were calculated, in a supercell of 48 atoms whose images lie 9.8 Å apart. There, at one mean-value k-point, away from Γ, VASP relaxed 23 defect structures with PBEsol, and then, with r²SCAN+rVV10, the best at each charge that the defect held. A relaxation stops, often at its first step in the second functional, once it is predicted to gain under 4 meV more in the first or 8 meV in the second, and that gain is counted. One that runs out of steps may have up to 50 meV left. The size correction (after Kumagai and Oba) uses a static permittivity of 7 to 44 by axis.", "Only the nearest neighbours are listed, so longer bonds may be left out.", "The remaining notes are on the crystal's structure and ground state.", "The gap in r²SCAN+rVV10 is typically 20 to 30% too narrow, by our tests."], "caution": "Some of these results are doubtful; see the notes after them.", "structure": {"cell": {"a": 8.861, "b": 4.074, "c": 5.36}, "sites": [["Sb", "4c", 0.0718, 0.25, 0.2188], ["O", "4c", 0.4426, 0.25, 0.5891], ["F", "4c", 0.2666, 0.25, 0.0428]], "relaxed_in": "r²SCAN+rVV10", "starting_structure": "a measured one from the Crystallography Open Database"}, "values": {"stable_charges": null, "transition_levels": null, "formation_energy_with_fermi_level_at_valence_band_top_eV": null, "formation_energy_with_fermi_level_in_mid_gap_eV": null}, "ground_state": {"method": "r²SCAN+rVV10", "program": "our DFT code", "energy_above_hull_meV_per_atom": 0, "magnetic_order": "none"}, "notes_on_the_results": {"notes": ["The band edges are HSE06's, by our DFT code, 4.2 eV apart. Aligned by the mean electrostatic potential, HSE06's valence-band top lies 0.38 eV below r²SCAN+rVV10's, and its conduction-band bottom 0.31 eV above r²SCAN+rVV10's, whose gap is 3.50 eV with the supercell's settings. These values leave out spin–orbit coupling, which narrows the ground state's gap by 0.03 eV. Unless it is said below, a deep level stays put while those edges move, so its depth changes by that edge's shift.", "The defect's levels aren't settled, since at a charge of +4 and +3 the whole cell rearranged. Started from the same rearrangement, the perfect supercell gains nothing that matters in PBEsol, so the rearrangement is the defect's own, and reaches too far for this cell.", "The study goes on without counting those runs of the defect, so none of the numbers below is settled. As the Fermi level rises through the gap, the defect's charge goes from +2 to −1, then −2. (+2/−1) isn't settled: it comes out 1.77 eV above the valence-band top and 2.42 eV below the conduction-band bottom, but would move towards the trapped hole's level by as much as that one is too deep, divided by its change of charge. The crossing (+2/−2) doesn't depend on that, and lies 1.89 eV above the valence-band top. (−1/−2) lies 2.24 eV above the valence-band top and 1.94 eV below the conduction-band bottom: its hole traps itself on a single C (one with 3 Sb neighbours). That comes from the closed shell's own orbital, counted from the band edge, which avoids the self-interaction that spreads such a carrier. This level moves with that edge, so HSE06's shift is no part of its depth. In our tests a carrier that spreads this far over its neighbours came out 0.2 to 0.3 eV too deep in a cell of the usual size.", "At a charge of −2, it has 3 Sb at 2.08 Å, where O had 3 Sb at 2.01 to 2.16 Å, and lies 0.5 Å off the site. At a charge of +2, it has 1 O at 1.23 Å, where O had 3 Sb at 2.01 to 2.16 Å (of which 3 Sb are now 2.22 to 3.14 Å away), and lies 0.7 Å off the site, and one O atom has moved 1.1 Å towards the defect's site. At a charge of −1 the defect has the trapped hole. 44% of its orbital is on one C, with 22% in all on three Sb nearby. The C's 3 bonds to Sb, of 2.08 Å, lengthen by 0.05 Å. Another bond of 2.43 Å, between one O and one Sb, shortens by 0.15 Å.", "Formation energy, not settled: 4.47 eV with the Fermi level in mid-gap (1.26 eV at the valence-band top and 0.44 eV at the conduction-band bottom), under the conditions of growth that favour the defect most, with chemical potentials, counted from the elements at 0 K, of 0.00 eV for C and −2.46 eV for O, in equilibrium with elemental C, elemental Sb and solid Sb₃O₂F₅ from the Materials Project.", "At a charge of −1 the defect can capture an electron from the conduction-band bottom, which frees 1.94 eV. Its luminescence isn't settled, since its levels aren't, so these numbers are only for information. The atoms then move, by 3.3 amu^½ Å in mass-weighted distance, and give 0.80 eV to phonons, so the emission peaks at 1.14 eV. Of that relaxation, 0.41 eV is the correction for the cell's size, mostly for the ions' polarisation beyond it. The motion and its forces are only those within the cell. By the forces that set off that motion, the phonons' mean energy is 43 meV, and so the Huang–Rhys factor is 18. That makes the band 0.44 eV wide at half its height in the cold, and 0.53 eV at 300 K. The two states' parabolas cross 0.41 eV up, which is the classical barrier to capture without light. Any error in HSE06's gap passes into these energies.", "At a charge of +4, +3 and −2 at least one starting structure didn't settle, or rearranged the whole cell, and is left out.", "These further numbers aren't settled. States at a charge of +4 and +3 aren't counted, since the whole cell rearranged. If they are counted, then by r²SCAN+rVV10's own states, at +4, +3, +2, +1, 0, −1 and −2, without the trapped one, (+4/+2) lies 1.31 eV above the valence-band top, and the uncounted state at a charge of +3 misses being stable by 0.16 eV."]}, "run_times": {"this_property": ["Our DFT code, r²SCAN single point, 2 runs (12 atoms): 7 s (48 k-points) and 9 s (180 k-points) on 4 vCPUs (AMD EPYC).", "Our DFT code, r²SCAN single point with band energies, 4 runs (12 atoms): from 9 s (48 k-points, bands at 6 k-points) to 19 s (48 k-points, bands at 84 k-points) on 4 vCPUs (AMD EPYC), summing to 52 s.", "Our DFT code, HSE06 single point with band energies (12 atoms, 32 k-points, bands at 3 k-points): 36 s on 16 vCPUs (AMD EPYC).", "Our DFT code, r²SCAN DFPT Γ-point phonons, permittivity and Born charges with their ground state (12 atoms, 48 k-points, further k-points of its own for the field's response): 24 s on 16 vCPUs (AMD EPYC).", "pydefect, finite-size charge corrections, 34 runs: 2 to 3 s each on 4 vCPUs, summing to 72 s.", "Its runs, timed or not, include those on the perfect crystal, and any on an element, but not those behind its hull of competing phases."]}}